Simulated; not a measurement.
{"molecule": "MoO(NH2)", "what": "The cross section and rate for the ionisation of amidooxomolybdenum by electrons, with its polarisability, in the gas", "formula": "H2MoNO", "ligands": {"NH2": "amido"}, "about": "Each species is calculated as one molecule in vacuum, in its lowest form found. Molecules are chosen to fill series, and some have never been made.", "series": ["The ions of MO(NH2), in the gas", "The ions of Mo(O)X, in the gas", "The ions of MoOₙ(NH2), in the gas", "The ions of MoO(NH2)ₙ, in the gas"], "method": {"structure": "The lowest form found of the neutral, a quartet, from starts that the learned potential OrbMol-v2 proposed. It was relaxed in ωB97X-D3(BJ), in PySCF.", "cross_section": "The binary-encounter-Bethe (BEB) model of Kim and Rudd (Phys. Rev. A 50, 3954), a formula with no fitted constant, on the binding and kinetic energies of Hartree–Fock orbitals from PySCF 2.15.1. Those are in def2-TZVP. The level with the largest share (99%) of the orbital that ωB97X-D3(BJ)'s ion lacks is moved to ωB97M-V's vertical ionisation energy, as is any that lies above that, and the others keep Hartree–Fock's energies, which are often too deep. The rates depend strongly on those levels, so they're rougher than the peak. It's the total over all the ions that a collision gives, but leaves out excitation followed by autoionisation. Orbitals of like energies are listed together. Atoms beyond Ne have that basis uncontracted, and SBKJC core potentials, after Huo and Kim (Chem. Phys. Lett. 319, 576). Ionisation from those cores is left out.", "on_G₀W₀'s_levels": "The same sum, on ωB97X-D3(BJ)'s orbitals in that basis, with their binding energies from PySCF's G₀W₀ (density-fitted, by analytic continuation), and with no level moved. Each estimates a band of the photoelectron spectrum, without spin–orbit coupling, though beyond about 20 eV a real band often breaks up into satellites. Levels that DFT puts deeper than 40 eV only keep DFT's energies, and are marked so. A level's make-up is Löwdin's, in the free atoms' orbitals. Each spin has levels of its own, which only roughly stand for the ion's multiplets.", "dipole_and_polarisability": "ωB97M-V without its VV10 term, in PySCF, with all electrons in x2c-TZVPPall and diffuse functions. The polarisability is the electronic part alone, from the dipole in small static fields."}, "checks_against_measurements": ["On 1 measured peak cross section of a transition metal's compound, BEB on Hartree–Fock's levels is off by 0.30 Å² (2.0%), but that is too few to judge. BEB on G₀W₀'s levels is off by 9.7%.", "The rates, and the cross sections away from the peak, aren't checked.", "On 23 measured first photoelectron bands of transition metals' compounds (mostly closed shells), G₀W₀ is off by a mean of 0.25 eV (2.6%) and at most 0.7 eV, which passes the limit of 5% that was set beforehand. Their deeper levels aren't checked.", "On 16 measured polarisabilities (of hydrides, halides, three metallocenes and OsO4), ωB97M-V is off by a mean of 0.31 Å³ (3.6%), which passes the limit of 6% that was set beforehand, as do its trends. It had no case like this one, so this counts as unchecked."], "vertical_ionisation_energy_eV": {"ωB97M-V": 7.66, "PBE0-D3(BJ)": 7.76, "r²SCAN-D4": 7.82, "B2GP-PLYP-D3(BJ)": 7.58, "CCSD(T)": 7.72}, "Hartree–Fock_orbitals_[binding_eV,kinetic_eV,electrons]": [[8.5, 30.2, 1, "moved to the ionisation energy"], [9.8, 44.6, 1], [11.2, 52.7, 1], [11.6, 40.0, 1], [12.6, 46.6, 1], [13.3, 50.7, 2], [13.6, 58.2, 1], [14.0, 61.4, 1], [14.6, 58.2, 1], [14.7, 65.7, 1], [16.1, 46.9, 2], [18.0, 35.8, 2], [30.3, 51.9, 2], [32.1, 79.3, 1], [33.6, 84.1, 1], [48.5, 51.4, 2], [51.5, 49.4, 1], [54.4, 49.7, 3], [81.2, 33.1, 1], [85.1, 32.7, 1], [423.1, 601.9, 2], [559.4, 794.6, 2]], "BEB_cross_section_Å²": {"8 eV": 0.0425, "10 eV": 0.319, "12 eV": 0.716, "15 eV": 1.61, "20 eV": 3.4, "30 eV": 5.88, "50 eV": 7.92, "70 eV": 8.48, "100 eV": 8.42, "200 eV": 6.94, "500 eV": 4.21, "1000 eV": 2.59}, "its_peak": {"eV": 80, "Å²": 8.53}, "BEB_rate_coefficient_for_Maxwellian_electrons_m³_per_s": {"kT = 2 eV": {"value": 4.1e-16, "with_the_methods'_highest_and_lowest_ionisation_energies": [3.8e-16, 4.3e-16]}, "kT = 3 eV": {"value": 2.5e-15, "with_the_methods'_highest_and_lowest_ionisation_energies": [2.4e-15, 2.6e-15]}, "kT = 5 eV": {"value": 1.3e-14, "with_the_methods'_highest_and_lowest_ionisation_energies": [1.3e-14, 1.4e-14]}, "kT = 10 eV": {"value": 6.2e-14, "with_the_methods'_highest_and_lowest_ionisation_energies": [6.1e-14, 6.2e-14]}}, "on_G₀W₀'s_levels": {"G₀W₀_levels_[binding_eV,kinetic_eV,electrons,make-up]": [[7.8, 30.7, 1, "45% Mo 5s, 29% Mo 4d"], [8.6, 51.1, 1, "61% Mo 4d, 26% N 2p"], [9.1, 52.1, 1, "85% Mo 4d"], [10.4, 41.6, 1, "82% N 2p"], [10.9, 43.5, 1, "57% N 2p, 38% Mo 4d"], [11.7, 57.7, 1, "67% O 2p"], [12.2, 54.7, 1, "56% O 2p, 21% N 2p"], [12.5, 55.0, 1, "69% O 2p, 26% Mo 4d"], [12.6, 65.7, 1, "71% O 2p, 20% Mo 4d"], [12.8, 53.3, 1, "60% O 2p, 34% Mo 4d"], [12.8, 65.3, 1, "63% O 2p, 25% Mo 4d"], [14.3, 46.9, 1, "55% N 2p, 20% Mo 4d"], [14.6, 47.8, 1, "47% N 2p, 26% Mo 4d"], [16.9, 36.4, 2, "64% N 2p, 30% H 1s"], [26.3, 53.3, 2, "60% N 2s, 29% H 1s"], [27.4, 82.8, 2, "78% O 2s"], [44.5, 50.9, 2, "99% Mo 4p", "DFT's"], [46.8, 49.9, 3, "97% Mo 4p", "DFT's"], [47.5, 49.4, 1, "93% Mo 4p", "DFT's"], [72.3, 33.2, 1, "97% Mo 4s", "DFT's"], [74.0, 33.1, 1, "97% Mo 4s", "DFT's"], [392.1, 601.4, 2, "100% N 1s", "DFT's"], [523.0, 793.9, 2, "100% O 1s", "DFT's"]], "BEB_cross_section_Å²": {"8 eV": 0.025, "10 eV": 0.427, "12 eV": 1.06, "15 eV": 2.41, "20 eV": 4.57, "30 eV": 7.33, "50 eV": 9.52, "70 eV": 10.1, "100 eV": 9.89, "200 eV": 8.04, "500 eV": 4.83, "1000 eV": 2.96}, "its_peak": {"eV": 76, "Å²": 10.1}, "BEB_rate_coefficient_for_Maxwellian_electrons_m³_per_s": {"kT = 2 eV": 5.7e-16, "kT = 3 eV": 3.5e-15, "kT = 5 eV": 1.8e-14, "kT = 10 eV": 7.9e-14}, "agreement": "Its first level, at 7.79 eV, is 2% above ωB97M-V's vertical ionisation energy. Its peak is 18% above that on Hartree–Fock's levels, and its rate at kT = 3 eV is 39% above theirs."}, "in_ωB97M-V": {"dipole_moment_D": 3.37, "mean_polarisability_Å³": 9.18}, "atoms_in_ωB97X-D3(BJ)_Å": "Mo 0.000 0.000 0.000; O 1.315 -0.895 0.506; N -0.910 1.544 0.782; H -0.709 2.042 1.636; H -1.712 1.966 0.326", "run_times": ["ωB97X-D3(BJ) relaxations of a neutral species, with its vibrations, and its single points in four functionals and with spin–orbit coupling, and its ions at that structure, its Hartree–Fock orbitals and its dipole in small fields, in PySCF (5 atoms): 480 s on 4 vCPUs (Intel Xeon).", "ωB97X-D3(BJ) single points of a neutral and its cation, with the neutral's Hartree–Fock orbitals and G0W0 levels, in PySCF (5 atoms): 34 s on 4 vCPUs (Intel Xeon)."]}